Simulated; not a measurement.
{"formula": "V4Cr2Mn3", "space_group": "P-3m1", "property": "plasma frequency and Fermi velocity", "method": {"name": "r²SCAN", "program": "The DFT code and BoltzTraP2 26.3.1", "known_error": "In our tests on 28 metals, its plasma frequencies missed the measured ones by 13% in the median and were mostly too high, most of all in the magnets Fe and FeSn, at 1.7 and 2.6 times the measured."}, "notes": ["BoltzTraP2 interpolated the bands from 800 irreducible k-points. The sums over the Fermi surface are at 300 K, without spin–orbit coupling. The plasma frequency is Drude's, unscreened. All electrons are taken to have one mean free path λ, which isn't calculated. Correlations that make electrons heavier are left out.", "These are the figures of the magnetic order that is given, and can change much with that order.", "The remaining notes are on the crystal's structure and ground state.", "r²SCAN puts the magnetic metals Cr, Fe and Co too low in energy beside many of their compounds, so one that has been made can seem unstable, most of all where that element is among its competing phases.", "r²SCAN can give a metal moments that are too large, or that the real one lacks, and can choose the wrong order.", "r²SCAN's large moments on V made several metals' volumes over 5% too large in our tests."], "structure": {"cell": {"a": 4.193, "c": 7.646}, "sites": [["V", "2c", 0, 0, 0.3343], ["V", "2d", "1/3", "2/3", 0.1104], ["Cr", "2d", "1/3", "2/3", 0.7771], ["Mn", "1a", 0, 0, 0], ["Mn", "2d", "1/3", "2/3", 0.4398]], "relaxed_in": "r²SCAN", "starting_structure": "a calculated one from the Alexandria database"}, "values": {"plasma_frequency_eV": 2.93, "rms_fermi_velocity_1e5_m_per_s": 3.27, "resistivity_times_mean_free_path_1e-16_ohm_m2": 21.9, "lowest_plasma_frequency_eV": 1.48, "highest_plasma_frequency_eV": 3.43, "resistivity_times_mean_free_path_along_best_axis_1e-16_ohm_m2": 16.0, "resistivity_times_mean_free_path_along_worst_axis_1e-16_ohm_m2": 82.2}, "ground_state": {"method": "r²SCAN", "program": "dft", "energy_above_hull_meV_per_atom": 42, "magnetic_order": "antiferromagnetic"}, "notes_on_the_results": {"notes": ["The plasma frequency is 3.43 eV in the ab plane and 1.48 along c, with a root mean square of 2.93. On their own k-mesh, these sums have 0.40 states per eV and atom at the Fermi level.", "The resistivity times λ is 16.0 × 10⁻¹⁶ Ω m² in the ab plane and 82.2 along c, with a harmonic mean of 21.9."]}, "run_times": {"this_property": ["r²SCAN single point with band energies, 9 runs (18 atoms, 576 k-points, spin-polarised): from 15 s (bands at 42 k-points) to 1.7 min (bands at 320 k-points) on 16 vCPUs, summing to 8.8 min.", "BoltzTraP2, band interpolation and Boltzmann transport, 4 runs (18 atoms, 16 bands): from 5 s (42 irreducible k-points) to 8 s (800 irreducible k-points) on 4 vCPUs (AMD EPYC), summing to 25 s.", "Together these used 2.4 vCPU-hours."]}}